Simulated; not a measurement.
{"formula": "KAg5F6", "space_group": "C2/m", "property": "Bader charges", "method": {"name": "r²SCAN, with Bader's analysis of the density", "program": "our DFT code", "known_error": "In our tests on over 100 crystals, our DFT code's and VASP's mean charges of an element differed by 0.01 e in the median, and by about 0.3 e at most, in perchlorates, where our DFT code's match a calculation with all the electrons."}, "notes": ["A Bader charge is not an oxidation state: in a salt it's usually smaller, and in an alloy it also counts how the atoms share the space.", "Our own script averages the atoms' charges, and gives any maximum of the density on a bond between two like atoms of a non-metal or metalloid to those atoms.", "The remaining notes are on the crystal's structure and ground state.", "r²SCAN puts Cu's and Ag's filled d levels too high, so such a compound's gap is typically 1 to 2 eV too narrow, and can close."], "values": {"mean_charges_e": {"K": 0.87, "Ag": 0.74, "F": -0.76}, "mean_basin_volumes_Å3": {"K": 16.8, "Ag": 18.2, "F": 12.6}}, "structure": {"cell": {"a": 6.324, "b": 9.93, "c": 5.996, "beta": 103.74}, "sites": [["K", "2a", 0, 0, 0], ["Ag", "2d", 0, 0.5, 0.5], ["Ag", "4g", 0, 0.3514, 0], ["Ag", "4h", 0, 0.1848, 0.5], ["F", "4i", 0.2383, 0, 0.7005], ["F", "8j", 0.2514, 0.321, 0.7692]], "relaxed_in": "r²SCAN", "starting_structure": "a calculated one from the Alexandria database"}, "ground_state": {"method": "r²SCAN", "program": "our DFT code", "energy_above_hull_meV_per_atom": 32, "magnetic_order": "none"}, "run_times": {"this_property": ["Our DFT code, r²SCAN single point with Bader charges (12 atoms, 240 k-points): 40 s on 4 vCPUs (Intel Xeon)."]}}